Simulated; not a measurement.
{"formula": "MnScO3", "space_group": "P2_1/c", "property": "electric field gradients and quadrupole couplings", "method": {"name": "r²SCAN+U (U = 1.7 eV on Mn)", "program": "dft", "known_error": "In our tests on 74 crystals, none a known magnet or with a U, 83 quadrupole couplings lay typically 10% from the measured ones, but small ones can be far off, and in four salts with nearly degenerate d orbitals Fe's Mössbauer splittings were mostly 1.6 to 3 times too large."}, "notes": ["The gradients are for atoms at rest. Vzz is the tensor's principal value of largest size. A coupling is the size of eQVzz/h, for the isotope's tabulated quadrupole moment Q (Stone, IAEA, INDC(NDS)-0833, 2021). A site's number counts its element's sites in the structure's order.", "The gradients are those of the magnetic state, whose order, uneven filling of the orbitals or slight distortion can give a site a gradient or an asymmetry that the structure's symmetry forbids. Where it makes a site's atoms differ, the largest is given. An NQR line leaves out the hyperfine field of that order, which would split it.", "The remaining notes are on the crystal's structure and ground state.", "A real form can lie above another if it is made at high pressure or temperature. DFT can also misrank two forms, as r²SCAN puts rutile above anatase, and hcp Co above bcc.", "In our tests on oxides, the gap in r²SCAN with a U missed measured ones by 0.5 eV on average, and was about as often too wide as too narrow.", "r²SCAN+U can choose the wrong magnetic order, or give one to a crystal that really has none."], "caution": "The crystal's structure or ground state is in some doubt; see the notes after the results.", "structure": {"cell": {"a": 5.058, "b": 5.372, "c": 8.958, "beta": 120.02}, "sites": [["Mn", "2a", 0, 0, 0], ["Mn", "2d", 0.5, 0, 0.5], ["Sc", "4e", 0.205, 0.0726, 0.73], ["O", "4e", 0.1299, 0.1879, 0.4485], ["O", "4e", 0.197, 0.6804, 0.4016], ["O", "4e", 0.4239, 0.0758, 0.2732]], "relaxed_in": "r²SCAN+U (U = 1.7 eV on Mn)", "starting_structure": "a calculated one from the Materials Project"}, "values": {"sites": {"Mn1": {"Vzz_1e21_V_per_m2": 3.22, "asymmetry": 0.77, "isotope": "55Mn", "quadrupole_coupling_size_MHz": 25.7, "highest_NQR_line_MHz": 7.06}, "Mn2": {"Vzz_1e21_V_per_m2": -2.48, "asymmetry": 0.5, "isotope": "55Mn", "quadrupole_coupling_size_MHz": 19.8, "highest_NQR_line_MHz": 5.68}, "Sc": {"Vzz_1e21_V_per_m2": 4.66, "asymmetry": 0.78, "Vzz_axis": "at 78° to its shortest bond (to O)", "isotope": "45Sc", "quadrupole_coupling_size_MHz": 24.8, "highest_NQR_line_MHz": 4.96}, "O1": {"Vzz_1e21_V_per_m2": 5.45, "asymmetry": 0.08, "isotope": "17O", "quadrupole_coupling_size_MHz": 3.37, "highest_NQR_line_MHz": 1.01}, "O2": {"Vzz_1e21_V_per_m2": 4.62, "asymmetry": 0.22, "isotope": "17O", "quadrupole_coupling_size_MHz": 2.86, "highest_NQR_line_MHz": 0.85}, "O3": {"Vzz_1e21_V_per_m2": 5.16, "asymmetry": 0.37, "isotope": "17O", "quadrupole_coupling_size_MHz": 3.2, "highest_NQR_line_MHz": 0.935}}}, "ground_state": {"method": "r²SCAN+U", "program": "dft", "energy_above_hull_meV_per_atom": 51, "magnetic_order": "ferromagnetic", "kind_of_order_is_decided_in_this_method": false}, "notes_on_the_results": {"notes": ["The remaining notes are on the crystal's structure and ground state.", "The crystal lies 51 meV per atom above another structure of this formula, one from the Materials Project in space group P6_3cm.", "The magnetic order is undecided, since the lowest states are too close to rank with confidence.", "The gap depends on the order: in r²SCAN+U and on the same k-points, another state, with opposed spins and no net moment, has a gap that is 0.35 eV wider.", "The electrons with a U may settle in several states, and this is the lowest that a search found in this cell."]}, "run_times": {"this_property": ["r²SCAN+U single point with electric field gradients (20 atoms, 200 k-points, spin-polarised): 32 s on 16 vCPUs (AMD EPYC)."]}}